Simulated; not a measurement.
{"formula": "RbCdCl3", "space_group": "Pnma", "property": "phonon spectrum", "method": {"name": "harmonic phonons by finite displacements in r²SCAN+rVV10", "program": "The DFT code for the forces and phonopy 4.13 for the interpolation, with our own scripts for the force constants and sums", "known_error": "In our tests of r²SCAN on insulators without moments, the highest optical frequency at Γ, without any longitudinal shift, was typically 1.3% from the measured one (91 crystals) and the entropy at 298 K 1.2% (62), with nine in ten within about 6 and 4%, but one soft polar mode was 30% too low."}, "notes": ["The force constants are from frozen waves at 8 distinct wavevectors, on a superlattice that is at least 8 Å across.", "The LO–TO splitting is from Born charges and ε∞ found by perturbation theory with r²SCAN.", "On a superlattice under 10 Å across the displacements may be off by 5% or more, since it has few of the long waves on which they rest.", "The sums over the modes are given whether or not the crystal survives to each temperature, and leave out anharmonicity and thermal expansion.", "An instability between the calculated wavevectors could be missed, as could a weak one to a uniform strain.", "The Debye temperature is that of a Debye spectrum with the same mean frequency, and can lie far from the usual one, which rests on the sound waves.", "The dispersion's lines are in the reciprocal axes of the conventional cell, and run from Γ up to the wave that doubles the primitive cell. A point with * is interpolated, which is least sure for the lowest branches, and can make a real mode imaginary. At ζ = 0 the longitudinal modes have their shift for that direction. On a superlattice under 10 Å across, a low mode with * can be off by half or more, as one was in our test of HfVGe.", "Wavevectors q are in the reciprocal axes of the conventional cell.", "The remaining notes are on the crystal's structure and ground state.", "The gap of a halide in r²SCAN+rVV10 is typically 25 to 35% too narrow, by our tests."], "caution": "The crystal's structure or ground state is in some doubt; see the notes after the results.", "structure": {"cell": {"a": 8.882, "b": 4.017, "c": 14.893}, "sites": [["Rb", "4c", 0.0745, 0.25, 0.1736], ["Cd", "4c", 0.334, 0.25, 0.9434], ["Cl", "4c", 0.2125, 0.25, 0.7909], ["Cl", "4c", 0.331, 0.25, 0.5043], ["Cl", "4c", 0.4737, 0.25, 0.1012]], "relaxed_in": "r²SCAN+rVV10", "starting_structure": "a measured one from the Crystallography Open Database"}, "values": {"has_imaginary_modes": false, "highest_frequency_cm-1": 258, "optical_frequencies_at_gamma_cm-1": [32, 33, 41, 46, 47, 52, 53, 55, 57, 59, 62, 69, 72, 73, 73, 76, 79, 85, 92, 96, 103, 110, 112, 112, 114, 116, 120, 121, 123, 124, 130, 130, 131, 141, 143, 150, 152, 163, 163, 163, 166, 174, 175, 180, 181, 185, 186, 195, 199, 215, 219, 221, 228, 239, 247, 250, 258], "frequencies_at_zone_boundary_cm-1": {"q = (0, 0, 1/2)": [19, 19, 21, 21, 34, 34, 48, 48, 51, 51, 54, 54, 58, 58, 71, 71, 72, 72, 83, 83, 88, 88, 100, 100, 110, 110, 113, 113, 118, 118, 126, 126, 128, 128, 130, 130, 142, 142, 151, 151, 163, 163, 169, 169, 171, 171, 185, 185, 186, 186, 197, 197, 220, 220, 228, 228, 249, 249, 258, 258], "q = (1/2, 0, 0)": [27, 27, 34, 34, 37, 37, 48, 48, 49, 49, 56, 56, 59, 59, 64, 64, 72, 72, 84, 84, 86, 86, 95, 95, 112, 112, 116, 116, 119, 119, 120, 120, 124, 124, 127, 127, 149, 149, 158, 158, 167, 167, 174, 174, 175, 175, 178, 178, 185, 185, 209, 209, 216, 216, 224, 224, 242, 242, 255, 255], "q = (1/2, 0, 1/2)": [31, 31, 32, 32, 38, 38, 43, 43, 47, 47, 60, 60, 64, 64, 65, 65, 68, 68, 79, 79, 92, 92, 92, 92, 111, 111, 115, 115, 120, 120, 120, 120, 124, 124, 127, 127, 152, 152, 153, 153, 171, 171, 175, 175, 175, 175, 178, 178, 185, 185, 201, 201, 217, 217, 226, 226, 244, 244, 254, 254], "q = (0, 1/2, 0)": [53, 53, 57, 57, 57, 57, 64, 64, 64, 64, 68, 68, 71, 71, 72, 72, 72, 72, 98, 98, 103, 103, 106, 106, 111, 111, 116, 116, 129, 129, 135, 135, 136, 136, 140, 140, 146, 146, 149, 149, 152, 152, 160, 160, 180, 180, 182, 182, 211, 211, 212, 212, 220, 220, 221, 221, 240, 240, 241, 241], "q = (0, 1/2, 1/2)": [54, 54, 55, 55, 57, 57, 63, 63, 66, 66, 67, 67, 70, 70, 70, 70, 76, 76, 96, 96, 104, 104, 106, 106, 112, 112, 116, 116, 129, 129, 132, 132, 139, 139, 141, 141, 147, 147, 148, 148, 155, 155, 157, 157, 180, 180, 182, 182, 212, 212, 212, 212, 220, 220, 222, 222, 240, 240, 242, 242], "q = (1/2, 1/2, 1/2)": [56, 56, 56, 56, 61, 61, 61, 61, 65, 65, 65, 65, 73, 73, 73, 73, 82, 82, 82, 82, 103, 103, 103, 103, 113, 113, 113, 113, 135, 135, 135, 135, 138, 138, 138, 138, 145, 145, 145, 145, 154, 154, 154, 154, 188, 188, 188, 188, 212, 212, 212, 212, 219, 219, 219, 219, 240, 240, 240, 240], "q = (1/2, 1/2, 0)": [56, 56, 56, 56, 61, 61, 61, 61, 65, 65, 65, 65, 73, 73, 73, 73, 82, 82, 82, 82, 104, 104, 104, 104, 113, 113, 113, 113, 134, 134, 134, 134, 139, 139, 139, 139, 145, 145, 145, 145, 154, 154, 154, 154, 188, 188, 188, 188, 212, 212, 212, 212, 219, 219, 219, 219, 240, 240, 240, 240]}, "dispersion_cm-1": {"(ζ, 0, 0)": {"ζ = 0": [0, 0, 0, 32, 33, 41, 46, 47, 52, 53, 55, 57, 59, 64, 72, 72, 73, 73, 76, 79, 85, 92, 96, 103, 110, 112, 112, 114, 115, 120, 121, 124, 124, 130, 130, 131, 141, 150, 152, 163, 163, 163, 165, 166, 174, 175, 180, 185, 186, 195, 199, 213, 215, 219, 221, 228, 239, 247, 254, 258], "ζ = 1/4*": [16, 20, 26, 33, 36, 36, 42, 49, 51, 53, 53, 57, 60, 64, 68, 69, 70, 73, 76, 81, 87, 91, 94, 101, 110, 112, 114, 116, 116, 120, 122, 123, 123, 126, 127, 130, 144, 150, 154, 162, 164, 168, 168, 170, 172, 176, 179, 183, 183, 192, 203, 212, 215, 218, 221, 227, 240, 244, 254, 257], "ζ = 1/2": [27, 27, 34, 34, 37, 37, 48, 48, 49, 49, 56, 56, 59, 59, 64, 64, 72, 72, 84, 84, 86, 86, 95, 95, 112, 112, 116, 116, 119, 119, 120, 120, 124, 124, 127, 127, 149, 149, 158, 158, 167, 167, 174, 174, 175, 175, 178, 178, 185, 185, 209, 209, 216, 216, 224, 224, 242, 242, 255, 255]}, "(0, ζ, 0)": {"ζ = 0": [0, 0, 0, 32, 33, 41, 46, 47, 52, 53, 55, 57, 59, 62, 69, 72, 73, 73, 76, 79, 85, 92, 96, 103, 110, 112, 112, 114, 120, 121, 123, 124, 126, 130, 130, 138, 141, 143, 150, 152, 163, 163, 166, 174, 175, 180, 181, 185, 186, 195, 199, 215, 219, 220, 221, 227, 239, 247, 250, 258], "ζ = 1/4*": [40, 40, 44, 47, 49, 50, 55, 55, 61, 61, 66, 66, 68, 70, 71, 77, 80, 84, 84, 87, 90, 92, 92, 95, 109, 110, 111, 113, 130, 130, 130, 132, 135, 138, 139, 140, 144, 147, 150, 158, 161, 164, 165, 165, 172, 172, 176, 182, 200, 202, 214, 215, 215, 216, 221, 223, 239, 242, 242, 250], "ζ = 1/2": [53, 53, 57, 57, 57, 57, 64, 64, 64, 64, 68, 68, 71, 71, 72, 72, 72, 72, 98, 98, 103, 103, 106, 106, 111, 111, 116, 116, 129, 129, 135, 135, 136, 136, 140, 140, 146, 146, 149, 149, 152, 152, 160, 160, 180, 180, 182, 182, 211, 211, 212, 212, 220, 220, 221, 221, 240, 240, 241, 241]}, "(0, 0, ζ)": {"ζ = 0": [0, 0, 0, 33, 33, 41, 46, 47, 52, 53, 55, 57, 59, 62, 69, 72, 73, 75, 76, 79, 85, 94, 96, 103, 110, 112, 112, 114, 115, 121, 123, 124, 129, 130, 130, 131, 142, 143, 150, 152, 163, 163, 163, 166, 174, 175, 181, 185, 186, 190, 195, 199, 219, 221, 227, 229, 247, 250, 258, 258], "ζ = 1/4*": [10, 11, 18, 27, 29, 44, 47, 48, 49, 52, 54, 58, 59, 59, 69, 72, 73, 73, 79, 83, 85, 92, 97, 102, 110, 111, 113, 114, 116, 120, 124, 126, 128, 129, 130, 130, 142, 143, 150, 151, 163, 163, 165, 167, 173, 174, 183, 185, 186, 189, 195, 198, 220, 221, 228, 228, 247, 250, 258, 258], "ζ = 1/2": [19, 19, 21, 21, 34, 34, 48, 48, 51, 51, 54, 54, 58, 58, 71, 71, 72, 72, 83, 83, 88, 88, 100, 100, 110, 110, 113, 113, 118, 118, 126, 126, 128, 128, 130, 130, 142, 142, 151, 151, 163, 163, 169, 169, 171, 171, 185, 185, 186, 186, 197, 197, 220, 220, 228, 228, 249, 249, 258, 258]}}, "density_of_states": {"bin_width_cm-1": 20, "percent_of_modes": [0, 3, 11, 14, 8, 10, 11, 12, 6, 5, 9, 4, 5]}, "mean_frequency_cm-1": 129, "mean_frequency_by_element_cm-1": {"Rb": 77, "Cd": 99, "Cl": 156}, "debye_temperature_of_the_mean_frequency_K": 248, "widest_gap_cm-1": 10, "branch_groups": [{"branches": 56, "range_cm-1": [0, 229], "kinetic_energy_percent": {"Cl": 58, "Rb": 21, "Cd": 20}}, {"branches": 4, "range_cm-1": [239, 258], "kinetic_energy_percent": {"Cl": 83, "Cd": 17}}], "zero_point_energy_meV_per_atom": 24.0, "vibrational_free_energy_meV_per_atom": {"50 K": 23, "100 K": 17, "200 K": -9, "298 K": -45, "600 K": -202, "1000 K": -470}, "vibrational_entropy_J_per_K_mol_atoms": {"50 K": 6.5, "100 K": 16.7, "200 K": 31.2, "298 K": 40.6, "600 K": 57.7, "1000 K": 70.4}, "isochoric_heat_capacity_J_per_K_mol_atoms": {"50 K": 10.6, "100 K": 18.5, "200 K": 22.9, "298 K": 24.0, "600 K": 24.7, "1000 K": 24.9}, "isochoric_specific_heat_at_298_K_J_per_g_K": 0.394, "mean_on_site_force_constant_N_per_m": {"Rb": 34, "Cd": 90, "Cl": 57}, "rms_displacement_along_one_axis_at_298_K_Å": {"Rb": 0.15, "Cd": 0.136, "Cl": 0.139}, "rms_displacement_along_one_axis_at_0_K_Å": {"Rb": 0.054, "Cd": 0.046, "Cl": 0.061}, "rms_displacement_by_axis_at_298_K_Å": {"Rb": {"a": 0.159, "b": 0.141, "c": 0.148}, "Cd": {"a": 0.148, "b": 0.121, "c": 0.137}, "Cl": {"a": 0.144, "b": 0.137, "c": 0.137}}}, "ground_state": {"method": "r²SCAN+rVV10", "program": "dft", "energy_above_hull_meV_per_atom": 0, "magnetic_order": "none"}, "notes_on_the_results": {"notes": ["The optical frequencies at Γ are without the shift of the longitudinal modes, which takes none above the highest.", "The zone's boundary is listed only where a wave doubles the cell. The softest mode there has 39% of its kinetic energy on Cd, 34% on Cl and 27% on Rb, and moves the atoms mostly along a.", "The remaining notes are on the crystal's structure and ground state.", "Learned potentials relaxed some other structures of this formula and put them higher, and DFT didn't calculate them, so one may still be lower."]}, "run_times": {"this_property": ["r²SCAN+rVV10 single point (20 atoms, 32 k-points): 28 s on 4 vCPUs (AMD EPYC).", "r²SCAN+rVV10 single point, 82 runs: from 9 s (20 atoms, 32 k-points) to 29 s (40 atoms, 16 k-points) on 16 vCPUs (AMD EPYC), summing to 27 min.", "r²SCAN DFPT permittivity and Born charges with their ground state (20 atoms, 20 k-points, further k-points of its own for the field's response): 18 s on 16 vCPUs (AMD EPYC).", "phonopy, phonon spectrum and thermal properties from given force constants (20 atoms): 5 s on 4 vCPUs (AMD EPYC).", "phonopy, phonon density of states from given force constants (20 atoms): 3 s on 4 vCPUs (AMD EPYC).", "phonopy, phonon dispersion from given force constants (20 atoms): 2 s on 4 vCPUs (AMD EPYC).", "Together these used 7.3 vCPU-hours."]}}